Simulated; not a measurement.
{"formula": "LaYGe", "space_group": "I4/mmm", "property": "plasma frequency and Fermi velocity", "method": {"name": "r²SCAN", "program": "The DFT code and BoltzTraP2 26.3.1", "known_error": "In our tests on 28 metals, its plasma frequencies missed the measured ones by 13% in the median and were mostly too high, most of all in the magnets Fe and FeSn, at 1.7 and 2.6 times the measured."}, "notes": ["BoltzTraP2 interpolated the bands from 1885 irreducible k-points. The sums over the Fermi surface are at 300 K, without spin–orbit coupling. The plasma frequency is Drude's, unscreened. All electrons are taken to have one mean free path λ, which isn't calculated. Correlations that make electrons heavier are left out.", "These are the figures of the magnetic order that is given, and can change much with that order.", "The remaining notes are on the crystal's structure and ground state.", "r²SCAN can give a metal moments that are too large, or that the real one lacks, and can choose the wrong order."], "structure": {"cell": {"a": 4.541, "c": 16.719}, "sites": [["La", "4e", 0, 0, 0.181], ["Y", "4c", 0, 0.5, 0], ["Ge", "4e", 0, 0, 0.3748]], "relaxed_in": "r²SCAN", "starting_structure": "a calculated one from the Alexandria database"}, "values": {"plasma_frequency_eV": 2.25, "rms_fermi_velocity_1e5_m_per_s": 3.0, "resistivity_times_mean_free_path_1e-16_ohm_m2": 30.6, "lowest_plasma_frequency_eV": 1.13, "highest_plasma_frequency_eV": 2.63, "resistivity_times_mean_free_path_along_best_axis_1e-16_ohm_m2": 22.4, "resistivity_times_mean_free_path_along_worst_axis_1e-16_ohm_m2": 116, "spin_polarisation_of_current_percent": 46}, "ground_state": {"method": "r²SCAN", "program": "dft", "energy_above_hull_meV_per_atom": 36, "magnetic_order": "ferromagnetic"}, "notes_on_the_results": {"notes": ["The plasma frequency is 2.63 eV in the ab plane and 1.13 along c, with a root mean square of 2.25.", "The resistivity times λ is 22.4 × 10⁻¹⁶ Ω m² in the ab plane and 116 along c, with a harmonic mean of 30.6.", "The mean plasma frequency is 1.92 eV for the majority spin and 1.16 eV for the minority spin, which add in squares. In these sums the two spins have 0.43 and 0.18 states per eV and atom, with root-mean-square velocities of 3.06 and 2.85 × 10⁵ m/s. With one relaxation time, the current's spin polarisation is 46%, in favour of the majority spin."]}, "run_times": {"this_property": ["r²SCAN single point with band energies (6 atoms, 512 k-points, bands at 48 k-points, spin-polarised): 29 s on 4 vCPUs (AMD EPYC).", "r²SCAN single point with band energies, 9 runs (6 atoms, 512 k-points, spin-polarised): from 15 s (bands at 117 k-points) to 34 s (bands at 943 k-points) on 16 vCPUs (AMD EPYC), summing to 3.9 min.", "BoltzTraP2, band interpolation and Boltzmann transport, 5 runs (6 atoms, 10 bands): from 4 s (48 irreducible k-points) to 24 s (1,885 irreducible k-points) on 4 vCPUs (AMD EPYC), summing to 42 s.", "Together these used 67 vCPU-minutes."]}}